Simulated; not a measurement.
{"formula": "NH4Cu(HSeO3)2Cl", "space_group": "Pnma", "property": "lattice thermal conductivity", "of": {"temperature_K": 600}, "method": {"name": "the phonons' Boltzmann equation by relaxation times, with three-phonon and isotope scattering but none by spins, and wave-like tunnelling between branches, on forces from r²SCAN", "program": "The DFT code and phono3py 4.13, with our own scripts for the force constants", "known_error": "In our tests near 300 K, some in PBEsol, crystals that were too anharmonic for this method or had imaginary modes came out at 0.3 to 4 times the measured value."}, "notes": ["The crystal is taken as perfectly ordered, and any mixing of its elements on one kind of site, as in a solid solution, would usually lower the conductivity, and greatly if their masses differ widely.", "The forces are those of the antiferromagnetic state that was calculated, at 0 K. Heat that the spins carry is left out, and so is their scattering of phonons. That scattering would lower the lattice's part, above all where the spins are disordered. In our test at 300 K, MnF₂, MnO and MnTe, and NiO and Fe₂O₃ with a U, came out at 0.7 to 1.4 times their measured conductivities, but Cr₂O₃ at 3.4 times.", "Hydrogen's zero-point motion is large, and its effect on the force constants is left out.", "The remaining notes are on the crystal's structure and ground state.", "r²SCAN binds monovalent Cu in oxides too weakly against divalent Cu and the metal, by about 0.1 eV for each Cu atom in our test against measurement. So it makes Cu₂O unstable against CuO and Cu, though the real one is stable.", "r²SCAN can choose the wrong magnetic order, or give one to a crystal that really has none."], "caution": "Some of these results are doubtful; see the notes after them.", "values": {"conductivity_W_per_m_K": null}, "structure": {"cell": {"a": 8.937, "b": 12.142, "c": 7.26}, "sites": [["N", "4c", 0.1751, 0.25, 0.3496], ["H", "4c", 0.08, 0.25, 0.4282], ["H", "4c", 0.1423, 0.25, 0.2126], ["H", "8d", 0.0547, 0.5755, 0.6082], ["H", "8d", 0.2365, 0.1804, 0.3768], ["Cu", "4a", 0, 0, 0], ["Se", "8d", 0.1922, 0.5765, 0.3406], ["Cl", "4c", 0.0235, 0.25, 0.9508], ["O", "8d", 0.0446, 0.501, 0.2616], ["O", "8d", 0.1087, 0.6341, 0.5362], ["O", "8d", 0.2089, 0.5273, 0.9403]], "relaxed_in": "r²SCAN", "starting_structure": "a calculated one from the Materials Project"}, "ground_state": {"method": "r²SCAN", "program": "dft", "energy_above_hull_meV_per_atom": 45, "magnetic_order": "antiferromagnetic"}, "notes_on_the_results": {"notes": ["The conductivity isn't settled, since the fitted force constants give imaginary phonons, among them one of 9i cm⁻¹ at Γ, with 34% of its kinetic energy on Se, 33% on Cu, 22% on O and 10% on Cl, which may be the fit's error or a real instability.", "With the imaginary modes simply left out, phono3py gives 0.96 W/(m K) at 600 K, as a mean over directions, with principal values from 0.80 to 1.1. That is by relaxation times and tunnelling, and without four-phonon scattering. It may be far off, and counts as no value. In our test in DFT, five real crystals with modes of up to 110i cm⁻¹ came out at 0.3 to 1.9 times their measured conductivities.", "Its harmonic spectrum, by frozen waves, leaves it unsettled whether any mode is imaginary. The lowest came out at 12i cm⁻¹ at Γ.", "The remaining notes are on the crystal's structure and ground state.", "Without a U, the gap in r²SCAN of a compound with moments on an open d shell can be several times too narrow."]}, "run_times": {"this_property": ["Drawing of randomly displaced supercells: 6 s on 4 vCPUs (AMD EPYC).", "r²SCAN single point, 40 runs (spin-polarised): from 61 s (204 atoms, 4 k-points) to 7.4 min (340 atoms, 2×2×2 k-mesh) on 16 vCPUs, summing to 1.7 h.", "PBEsol+U single point, 2 runs (68 atoms, 18 k-points, spin-polarised): 23 to 27 s each on 16 vCPUs (Intel Xeon).", "PBEsol+U search for the lowest filling of the orbitals (68 atoms, 4 k-points, spin-polarised, light settings): 1.8 min on 4 vCPUs (Intel Xeon).", "PBEsol+U relaxation, 2 runs (68 atoms, spin-polarised): 61 s (72 k-points, 2 steps) and 77 s (18 k-points, 10 steps) on 16 vCPUs.", "PBEsol+U single point with band energies, 2 runs (68 atoms, 72 k-points, spin-polarised): 2.0 min (bands at 60 k-points) and 2.5 min (bands at 57 k-points) on 16 vCPUs (Intel Xeon).", "PBEsol+U DFPT permittivity and Born charges with their ground state (68 atoms, 24 k-points, further k-points of its own for the field's response, spin-polarised): 3.8 min on 16 vCPUs (Intel Xeon).", "phono3py, harmonic phonons, after a fit of force constants to given forces (68 atoms, 45 q-points): 7.1 min on 16 vCPUs (AMD EPYC).", "phono3py, phonon Boltzmann transport by relaxation times with three-phonon scattering, after a fit of force constants to given forces (68 atoms, 45 q-points): 11 min on 16 vCPUs (AMD EPYC).", "Together these used 35 vCPU-hours."]}}